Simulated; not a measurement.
{"formula": "Sr2As", "space_group": "Fm-3m", "property": "orbital make-up of the electronic states", "method": {"name": "r²SCAN+rVV10, with Löwdin's projections of the states", "program": "our DFT code", "known_error": "In our tests on 61 crystals, our DFT code and VASP agreed within 0.05 eV on a centre and 1 point on a share nine times in ten, but another choice of orbitals often changes a share by 10 to 60% of itself, and typically moves a centre by 0.1 eV, or by 0.3 for an early metal's d and 0.7 for a metal's p."}, "notes": ["Our DFT code projects the states on free atoms' orbitals, made orthogonal by Löwdin's method, and our own script averages over energy, so counts and shares are approximate.", "A shell's centre is the mean energy of the middle 80% of its filled states, over all its element's atoms, and its marks are the means around their 10% and 90% points. Its count includes its share of the bonds, so a formally empty shell has one too.", "Energies are from the Fermi level, and states are counted down to −17 eV. A shell may have gaps between its marks, so its centre is a mean and needn't be a level. Weight in a distant band can pull a mark far out, and the centre too.", "Densities of states are of both spins, and are converged to about 5%, except beside narrow peaks and in dips. Those at the Fermi level are averaged over about 0.1 eV, so beside a steep edge they take in its tail.", "The rest of the states lies in shells that aren't named, such as most elements' outer s, or in no orbital, as between the atoms. Most metals' empty p shells aren't projected on, so their neighbours' counts and shares take in part of that weight.", "The empty d shell of Sr is projected on for the shares, and not for the counts.", "The d shell of Sr is wide enough to take in part of the neighbours' states, so its weight at the Fermi level can be too high."], "values": {"filled_shells": {"As 4s": {"electrons_per_atom": 1.8, "centre_eV": -11.04, "lower_mark_eV": -11.2, "upper_mark_eV": -10.6}, "As 4p": {"electrons_per_atom": 4.9, "centre_eV": -3.04, "lower_mark_eV": -3.8, "upper_mark_eV": -2.6}}, "states_at_the_fermi_level_per_eV_per_atom": null, "mean_states_per_eV_per_atom_in_ranges_from_the_fermi_level": {"−1.5 to 0 eV": 0.22, "−0.3 to 0 eV": 0.13, "0 to 0.3 eV": 0.44, "0 to 1.5 eV": 0.91}, "shares_at_the_fermi_level_percent": {"Sr 4d": 82, "As 4p": 5, "As 4s": 2, "the rest": 11}, "states_at_the_fermi_level_per_eV_per_atom_of_its_element": null}, "structure": {"cell": {"a": 7.416}, "sites": [["Sr", "8c", 0.25, 0.25, 0.25], ["As", "4a", 0, 0, 0]], "relaxed_in": "r²SCAN+rVV10", "starting_structure": "a calculated one from the Alexandria database"}, "ground_state": {"method": "r²SCAN+rVV10", "program": "our DFT code", "energy_above_hull_meV_per_atom": null, "magnetic_order": "antiferromagnetic"}, "notes_on_the_results": {"notes": ["No value is given for the states at the Fermi level, since the states vary too steeply with energy there for an average to describe them.", "Within 1.5 eV of the Fermi level the density of states, per eV and atom and averaged over about 0.1 eV, is highest (1.99) at +1.45 eV. Unaveraged, it is under 0.002, as in a gap or a very light band, from about −2.46 to −1.11 eV.", "The remaining notes are on the crystal's structure and ground state.", "The spin density's absolute value adds up to 0.52 μB per formula unit, and the moments within atomic spheres, without their signs, to 0.03. Before it's relaxed, this state lies 9.1 meV per atom below the one without spin. DFT often gives a metal weak moments that the real one lacks, so this one's may not be real.", "The energy above the hull has no value, since the competing phases weren't searched for spins that no one atom holds, which could lower them too. The crystal's state without spin lies at least 76 meV per atom above the hull, by our list of measured and predicted phases in the same method, and perhaps much more."]}, "run_times": {"this_property": ["Our DFT code, r²SCAN+rVV10 single point with density of states, 2 runs (6 atoms, 8×8×8 k-mesh, 15×15×15 k-mesh for the density of states, spin-polarised): 2.8 to 7.1 min each on 4 vCPUs (Intel Xeon).", "Our DFT code, r²SCAN+rVV10 single point with density of states, 2 runs (6 atoms, 8×8×8 k-mesh, 15×15×15 k-mesh for the density of states, spin-polarised): 1.8 to 3.4 min each on 16 vCPUs (Intel Xeon).", "Together these used 2.0 vCPU-hours.", "Of these, the runs added for the analysis of the shells (methods run: r²SCAN+rVV10) used 57 vCPU-minutes.", "Of these, the runs added for the analysis of the Fermi level (methods run: r²SCAN+rVV10) used 65 vCPU-minutes.", "A calculation may also rest on runs that weren't added for it."]}}